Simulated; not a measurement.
{"title": "SiCl₂(g) + H* → SiHCl₂*, at a surface Si atom on H-covered Si(001)-2×1, with one Ge atom just under the site", "sort": "insertion in a surface bond", "process": "epitaxy on Si from the vapour, or its doping, pretreatment or contamination", "equation": "SiCl₂(g) + H* → SiHCl₂*", "surface": "H-covered Si(001)-2×1, with one Ge atom just under the site: rows of dimers, eight to a cell. Each dangling bond bears H. The site is a surface Si atom. In the equation, * marks a group on the surface.", "molecules": ["dichlorosilylene"], "series": [{"series": "insertion in a surface bond, as a guest atom changes (reaction: SiCl₂(g) + H* → SiHCl₂*; crystal: Si; face: (001)-2×1; cover of the other sites: H; at a surface Si atom)", "what_changes": "a guest atom", "here": "with one Ge atom just under the site"}, {"series": "insertion in a surface bond, as the reaction changes (crystal: Si; face: (001)-2×1; cover of the other sites: H; a guest atom: with one Ge atom just under the site; at a surface Si atom)", "what_changes": "the reaction", "here": "SiCl₂(g) + H* → SiHCl₂*"}], "method": {"slab": "The slab has 7 atomic layers, and was built at the bulk's r²SCAN+rVV10 lattice constants. Its lowest two layers are held, as is the underside's ending of H. The top's reconstruction and cover were chosen, and weren't tested against others. For this record DFT relaxed all but the 64 held atoms of the slab's 160 (GeSi₁₁₁H₄₈), in a periodic cell of 15.37 by 15.37 Å at 90° (2.36 nm²) that is 25 Å high.", "dft": "Plane-wave PAW DFT in our DFT code, with a cutoff of 510 eV (around which the plane waves fade out), the single k-point (0.25, 0.25), Gaussian smearing of 0.02 eV and a dipole correction. Each gas is one molecule in a box, at the same cutoff. Structures were converged on r²SCAN+rVV10's own forces, to 0.03 eV/Å unless a doubt says otherwise, by our optimiser, in which a learned potential only chooses the next point. Each energy is then a single point with a search for lower electronic states, magnetic ones included. The values in HSE06-D3(BJ), rev-vdW-DF2, RPBE and ωB97M-V are such single points on r²SCAN+rVV10's structures, and not those methods' own minima or saddles. RPBE has no dispersion term, so can put a state that dispersion binds, as it does a large adsorbed molecule, far too high. The values on a finer k-mesh are single points on the same structures. VASP 6.6.1 repeated r²SCAN+rVV10's single points, with its own PAW datasets and a cutoff of 600 eV.", "search": "Paths were searched with the potential PET-MAD (PET-MAD-S 1.6, learned from r²SCAN without spin), with D3(BJ) added. From 1 choice of reacting atoms it relaxed 133 poses with the bonds half made, tried to climb from 20 of them to saddles, and drove the bonds from 10 other starts, and found 22 paths, repeats included. 4 of the lowest paths were then tried in DFT. The record gives one that runs downhill from the gas if there is one, and otherwise the lowest, preferring those without side reactions. Each saddle has a negative curvature in DFT, and was followed down on both sides. A lower path, or another reaction altogether, may exist. Any barrier between the gas and the path's start wasn't searched for in DFT.", "zero_point_terms": "They are harmonic, from the vibrations of 9 atoms at and around the reacting bonds, with all the others held. Each is for r²SCAN+rVV10's own states, and needn't suit a method whose value is between others.", "warnings": "The optimiser's points go through the program's interface for dynamics, which can warn of a trajectory's energy whenever the search jumps to an unrelated structure. A real change of electronic state at a given structure shows against its single point, and is then listed as a doubt."}, "known_errors": ["This sort of step hasn't been checked against measurements. Where 17 of our saddles' energies from the gas were set against experiments, mostly for small molecules on silicon and metals, r²SCAN+rVV10 was off by 0.38 eV on average (70% of their mean size), and too low in 16. On the same structures the error was 0.30 eV (55%) in rev-vdW-DF2, 0.28 eV (51%) in RPBE.", "In 94 random steps of this kind, a second search with two to four times the tries found a path more than 0.1 eV lower, or one with no barrier, in 6, where barriers averaged 1.0 eV. Six slower ones hadn't ended, and neither search can find a mechanism that wasn't among its routes.", "On our structures, mostly of non-metals, VASP's single points repeated 133 of r²SCAN+rVV10's barriers to 0.008 eV on average (1% of their mean size), and 159 reaction energies to 0.012 eV (1%). A finer k-mesh moved such values by under 0.01 eV on average (under 1%), and by 0.17 eV at most.", "Energies are electronic ones, extrapolated to no smearing, with no zero-point, thermal or entropy terms and no spin–orbit coupling. They hold for this slab and coverage, and the slab's size wasn't varied for this case."], "reacting_bonds": {"site_and_mechanism": "the Si atom enters the Si–H bond", "bonds_to_form": ["Si161–Si11", "Si161–H159"], "bonds_to_break": ["Si11–H159"]}, "outcome": "One saddle was found on the path.", "values": [{"quantity": "barrier", "definition": "The energy of the saddle less that of the path's start.", "eV": {"r²SCAN+rVV10": 0.56, "HSE06-D3(BJ)": 0.75, "rev-vdW-DF2": 0.65, "RPBE": 0.44, "ωB97M-V": 0.83, "r²SCAN+rVV10 on a finer k-mesh": 0.56, "r²SCAN+rVV10 in VASP": 0.57}, "agreement": "The slab's 4 methods with dispersion span 0.27 eV, or 48% of r²SCAN+rVV10's value.", "zero_point_term_to_add_eV": {"r²SCAN+rVV10": -0.02}}, {"quantity": "saddle's energy from the gas", "definition": "The energy of the saddle less that of the reactants apart. It's negative where the saddle lies below the gas's level.", "eV": {"r²SCAN+rVV10": -0.07, "HSE06-D3(BJ)": -0.18, "rev-vdW-DF2": 0.09, "RPBE": 0.72, "ωB97M-V": 0.28, "r²SCAN+rVV10 on a finer k-mesh": -0.07, "r²SCAN+rVV10 in VASP": -0.08}, "agreement": "The slab's 4 methods with dispersion disagree on the sign, and span 0.46 eV. RPBE, without dispersion, has the opposite sign to r²SCAN+rVV10.", "zero_point_term_to_add_eV": {"r²SCAN+rVV10": 0.0}}, {"quantity": "reverse barrier", "definition": "The energy of the saddle less that of the path's end.", "eV": {"r²SCAN+rVV10": 1.94, "HSE06-D3(BJ)": 1.97, "rev-vdW-DF2": 1.81, "RPBE": 1.9, "ωB97M-V": 2.06, "r²SCAN+rVV10 on a finer k-mesh": 1.94, "r²SCAN+rVV10 in VASP": 1.95}, "agreement": "The slab's 4 methods with dispersion span 0.25 eV, or 13% of r²SCAN+rVV10's value.", "zero_point_term_to_add_eV": {"r²SCAN+rVV10": -0.08}}, {"quantity": "largest rise", "definition": "Each method's own largest rise from one state to a later one, between the reactants and the products, among the states that it calculated. In r²SCAN+rVV10 it's from the path's start to the saddle.", "eV": {"r²SCAN+rVV10": 0.56, "HSE06-D3(BJ)": 0.75, "rev-vdW-DF2": 0.65, "RPBE": 0.72, "ωB97M-V": 0.83, "r²SCAN+rVV10 on a finer k-mesh": 0.56, "r²SCAN+rVV10 in VASP": 0.57}, "agreement": "The slab's 4 methods with dispersion span 0.27 eV, or 48% of r²SCAN+rVV10's value.", "zero_point_term_to_add_eV": {"r²SCAN+rVV10": -0.02}}, {"quantity": "adsorption energy", "definition": "The energy of the path's start less that of the reactants apart. It's negative where the gas binds, before it reacts. Only places near the reacting sites were searched.", "eV": {"r²SCAN+rVV10": -0.63, "HSE06-D3(BJ)": -0.93, "rev-vdW-DF2": -0.56, "RPBE": 0.28, "ωB97M-V": -0.55, "r²SCAN+rVV10 on a finer k-mesh": -0.63, "r²SCAN+rVV10 in VASP": -0.65}, "agreement": "The slab's 4 methods with dispersion agree on the sign, and span 0.38 eV, or 60% of r²SCAN+rVV10's value. RPBE, without dispersion, has the opposite sign to r²SCAN+rVV10.", "zero_point_term_to_add_eV": {"r²SCAN+rVV10": 0.01}}, {"quantity": "reaction energy", "definition": "The energy of the path's end less that of the reactants apart. It's negative where the step releases energy. The product is the minimum in which this path ends, and may not be the lowest.", "eV": {"r²SCAN+rVV10": -2.01, "HSE06-D3(BJ)": -2.15, "rev-vdW-DF2": -1.72, "RPBE": -1.18, "ωB97M-V": -1.79, "r²SCAN+rVV10 on a finer k-mesh": -2.01, "r²SCAN+rVV10 in VASP": -2.03}, "agreement": "The slab's 4 methods with dispersion agree on the sign, and span 0.43 eV, or 21% of r²SCAN+rVV10's value. RPBE, without dispersion, has the same sign as r²SCAN+rVV10.", "zero_point_term_to_add_eV": {"r²SCAN+rVV10": 0.07}}], "rate_constants": {"about": "log₁₀ of rates in s⁻¹ over one saddle at one site, by harmonic transition-state theory. Each takes its method's energies, and r²SCAN+rVV10's quantum vibrations of the atoms that the zero-point terms cover, with those under 50 cm⁻¹ raised to that. The spread is that of the methods with dispersion. It isn't the whole error, since tunnelling, other paths, anharmonic motion and the other atoms' entropy are left out. None is given where a barrier is too low for the theory, or from a molecule that the method binds by under 3kT. They haven't been checked against measurements, and aren't rates of growth or etching.", "tables": [{"of": "From the gas over the saddle. It's for a free site and an ideal gas at 1 Torr, and holds while adsorbed molecules mostly desorb again. None is given where they would mostly fill the site.", "rates": [{"celsius": 400, "log10_per_second": {"r²SCAN+rVV10": 1.4, "HSE06-D3(BJ)": 2.2, "rev-vdW-DF2": 0.1, "RPBE": -4.6, "ωB97M-V": -1.2}, "spread_in_decades": 3.4}, {"celsius": 600, "log10_per_second": {"r²SCAN+rVV10": 1.4, "HSE06-D3(BJ)": 2.1, "rev-vdW-DF2": 0.5, "RPBE": -3.2, "ωB97M-V": -0.6}, "spread_in_decades": 2.7}, {"celsius": 800, "log10_per_second": {"r²SCAN+rVV10": 1.5, "HSE06-D3(BJ)": 2.0, "rev-vdW-DF2": 0.7, "RPBE": -2.2, "ωB97M-V": -0.1}, "spread_in_decades": 2.1}, {"celsius": 1000, "log10_per_second": {"r²SCAN+rVV10": 1.6, "HSE06-D3(BJ)": 2.0, "rev-vdW-DF2": 0.9, "RPBE": -1.6, "ωB97M-V": 0.2}, "spread_in_decades": 1.8}]}, {"of": "From the path's start over the saddle. The molecule can desorb instead, so this doesn't rank gases by how readily they react.", "rates": [{"celsius": 400, "log10_per_second": {"r²SCAN+rVV10": 8.2, "HSE06-D3(BJ)": 6.7, "rev-vdW-DF2": 7.5, "RPBE": null, "ωB97M-V": 6.2}, "spread_in_decades": 2.0}, {"celsius": 600, "log10_per_second": {"r²SCAN+rVV10": 9.1, "HSE06-D3(BJ)": 8.0, "rev-vdW-DF2": 8.6, "RPBE": null, "ωB97M-V": 7.6}, "spread_in_decades": 1.5}, {"celsius": 800, "log10_per_second": {"r²SCAN+rVV10": 9.7, "HSE06-D3(BJ)": 8.8, "rev-vdW-DF2": 9.3, "RPBE": null, "ωB97M-V": 8.4}, "spread_in_decades": 1.3}, {"celsius": 1000, "log10_per_second": {"r²SCAN+rVV10": 10.1, "HSE06-D3(BJ)": 9.3, "rev-vdW-DF2": 9.7, "RPBE": null, "ωB97M-V": 9.0}, "spread_in_decades": 1.1}]}, {"of": "Backwards from the path's end over the saddle.", "rates": [{"celsius": 400, "log10_per_second": {"r²SCAN+rVV10": -1.1, "HSE06-D3(BJ)": -1.3, "rev-vdW-DF2": -0.2, "RPBE": -0.8, "ωB97M-V": -2.0}, "spread_in_decades": 1.8}, {"celsius": 600, "log10_per_second": {"r²SCAN+rVV10": 2.1, "HSE06-D3(BJ)": 2.0, "rev-vdW-DF2": 2.9, "RPBE": 2.4, "ωB97M-V": 1.4}, "spread_in_decades": 1.5}, {"celsius": 800, "log10_per_second": {"r²SCAN+rVV10": 4.2, "HSE06-D3(BJ)": 4.0, "rev-vdW-DF2": 4.8, "RPBE": 4.4, "ωB97M-V": 3.6}, "spread_in_decades": 1.2}, {"celsius": 1000, "log10_per_second": {"r²SCAN+rVV10": 5.6, "HSE06-D3(BJ)": 5.5, "rev-vdW-DF2": 6.1, "RPBE": 5.8, "ωB97M-V": 5.1}, "spread_in_decades": 1.0}]}]}, "states": {"about": "All of these are r²SCAN+rVV10's, unless a key names another method. An atom's number is its place in the cell, and a bonded neighbour is any atom within about 1.3 times the sum of the covalent radii, which at a saddle can be a mere contact. Energies count from the surface before the step, with any arriving gas far away. An imaginary wavenumber is from DFT's curvature along a direction that the optimiser's model gave, so its size is a lower limit. Stiff vibrations are the harmonic ones above 1300 cm⁻¹, of the atoms around the reacting bonds alone. Bader's charges are left out where their basins were doubtful, and on a slab with covalent bonds between like atoms, where their signs can mislead. Löwdin's are on another scale, and are too positive by the electrons that their orbitals miss, as their mean shows. A slab's gap and edges are those of the whole thin slab at its k-points, surface states and underside included, so they aren't the material's own. Those points omit Γ, so they can overstate even the slab's gap, and serve only to compare states. Where a molecule has no bound empty level, its LUMO is a state of its box. The dipole is the whole cell's, and is positive where its positive end is on top.", "in_order": [{"state": "the surface before the step", "is": "a minimum", "lengths_Å": {"Si11–H159": 1.49}, "stiff_vibrations_per_cm": [2155, 2162], "bonded_neighbours_Å": {"Si11": "H159 1.49, Si27 2.35, Si12 2.41, Ge23 2.39", "H159": "Si11 1.49"}, "loewdin_charges_e": {"Si11": 0.18, "H159": -0.04, "mean of all atoms": 0.04}, "gap_eV": {"r²SCAN+rVV10": 1.98, "HSE06-D3(BJ)": 2.44}, "band_edges_from_the_vacuum_eV": {"r²SCAN+rVV10": {"highest_filled": -5.37, "lowest_empty": -3.39}, "HSE06-D3(BJ)": {"highest_filled": -5.62, "lowest_empty": -3.18}}, "dipole_e_Å": 0.21}, {"state": "the arriving gas", "is": "a molecule of SiCl₂", "bonded_neighbours_Å": {"Si161": "Cl162 2.08, Cl163 2.08"}, "loewdin_charges_e": {"Si161": 0.6, "mean of all atoms": 0.06}, "homo_lumo_gap_eV": {"r²SCAN+rVV10": 3.3, "HSE06-D3(BJ)": 4.12}}, {"state": "the path's start", "is": "a minimum", "energy_eV": -0.63, "lengths_Å": {"Si161–Si11": 2.89, "Si161–H159": 2.28, "Si11–H159": 1.51}, "stiff_vibrations_per_cm": [2046, 2162], "bonded_neighbours_Å": {"Si11": "H159 1.51, Si27 2.35, Si12 2.42, Si161 2.89, Ge23 2.39", "H159": "Si11 1.51", "Si161": "Cl162 2.10, Cl163 2.10, Si11 2.89, Si10 2.92"}, "loewdin_charges_e": {"Si11": 0.18, "H159": -0.03, "Si161": 0.53, "mean of all atoms": 0.04}, "gap_eV": {"r²SCAN+rVV10": 1.91, "HSE06-D3(BJ)": 2.37}, "dipole_e_Å": -0.06, "other_bonds_since_the_reactants": "Si10–Si161 formed"}, {"state": "the saddle", "is": "a saddle", "energy_eV": -0.07, "lengths_Å": {"Si161–Si11": 2.34, "Si161–H159": 1.66, "Si11–H159": 1.84}, "angles_deg": {"H159–Si11–Si161": 45, "Si11–H159–Si161": 84}, "imaginary_wavenumber_per_cm": 352, "stiff_vibrations_per_cm": [1518, 2157], "bonded_neighbours_Å": {"Si11": "H159 1.84, Si161 2.34, Si27 2.34, Si12 2.46, Ge23 2.39", "H159": "Si161 1.66, Si11 1.84", "Si161": "H159 1.66, Cl163 2.07, Cl162 2.07, Si11 2.34"}, "loewdin_charges_e": {"Si11": 0.21, "H159": -0.03, "Si161": 0.55, "mean of all atoms": 0.04}, "gap_eV": {"r²SCAN+rVV10": 1.69, "HSE06-D3(BJ)": 2.14}, "dipole_e_Å": -0.04}, {"state": "the path's end", "is": "a minimum", "energy_eV": -2.01, "lengths_Å": {"Si161–Si11": 2.33, "Si161–H159": 1.48, "Si11–H159": 3.19}, "stiff_vibrations_per_cm": [2152, 2216], "bonded_neighbours_Å": {"Si11": "Si161 2.33, Si27 2.35, Si12 2.40, Ge23 2.40", "H159": "Si161 1.48", "Si161": "H159 1.48, Cl163 2.06, Cl162 2.06, Si11 2.33"}, "loewdin_charges_e": {"Si11": 0.0, "H159": -0.08, "Si161": 0.8, "mean of all atoms": 0.04}, "gap_eV": {"r²SCAN+rVV10": 1.98, "HSE06-D3(BJ)": 2.43}, "dipole_e_Å": 0.04}]}, "structures": {"about": "Positions in Å of the reacting groups and the atoms that hold them, with the vacuum along +z. The slab is periodic in its plane, so two bonded atoms may be printed a cell apart. The minima and saddles are r²SCAN+rVV10's.", "the path's start": "Si10 3.09 7.69 14.95; Si11 8.45 7.72 14.97; Si12 10.87 7.69 14.98; Ge23 7.79 5.74 13.80; Si27 7.80 9.63 13.78; H159 8.03 7.74 16.43; Si161 5.78 7.71 16.09; Cl162 5.76 9.32 17.44; Cl163 5.79 6.03 17.36", "the saddle": "Si10 3.12 7.68 15.00; Si11 8.32 7.72 14.94; Si12 10.78 7.69 15.01; Ge23 7.78 5.72 13.74; Si27 7.78 9.66 13.75; H159 8.35 8.23 16.71; Si161 6.75 7.81 16.66; Cl162 6.02 9.59 17.44; Cl163 6.82 6.43 18.20", "the path's end": "Si10 3.09 7.68 15.00; Si11 8.44 7.73 14.99; Si12 10.85 7.70 14.97; Ge23 7.77 5.75 13.82; Si27 7.81 9.63 13.75; H159 8.76 8.93 17.93; Si161 7.80 8.08 17.20; Cl162 5.98 9.05 17.27; Cl163 7.64 6.32 18.25"}, "run_times": ["relaxations with the learned potential PET-MAD and D3(BJ) (160 atoms): 23 s on 8 vCPUs (AMD EPYC).", "search for the step's paths with the learned potential PET-MAD and D3(BJ) (163 atoms): 2,428 s on 16 vCPUs (Intel Xeon).", "r²SCAN+rVV10 relaxation in our DFT code, with the learned potential PET-MAD choosing the steps, 4 runs (160 to 163 atoms): 60 to 135 s each on 16 vCPUs (AMD EPYC, Intel Xeon).", "r²SCAN+rVV10 single point in our DFT code, with a search for lower electronic states, 7 runs (160 to 163 atoms): 121 to 245 s each on 16 vCPUs (AMD EPYC).", "r²SCAN+rVV10 relaxation of a molecule in our DFT code, with the learned potential PET-MAD choosing the steps (3 atoms): 15 s on 8 vCPUs (AMD EPYC).", "r²SCAN+rVV10 single point of a molecule in our DFT code, with a search for lower electronic states, 2 runs (3 atoms): 24 to 34 s each on 8 vCPUs (AMD EPYC).", "r²SCAN+rVV10 search for saddles and their ends in our DFT code, with the learned potential PET-MAD choosing the steps (163 atoms): 1,429 s on 16 vCPUs (AMD EPYC).", "rev-vdW-DF2 single point of a molecule in our DFT code, with a search for lower electronic states (3 atoms): 11 s on 8 vCPUs (AMD EPYC).", "RPBE single point of a molecule in our DFT code, with a search for lower electronic states (3 atoms): 6 s on 8 vCPUs (AMD EPYC).", "HSE06-D3(BJ) single point of a molecule in our DFT code, with a search for lower electronic states (3 atoms): 16 s on 8 vCPUs (AMD EPYC).", "ωB97M-V single point of a molecule in our DFT code, with a search for lower electronic states (3 atoms): 31 s on 8 vCPUs (AMD EPYC).", "rev-vdW-DF2 single point in our DFT code, with a search for lower electronic states (160 atoms): 96 s on 16 vCPUs (AMD EPYC).", "RPBE single point in our DFT code, with a search for lower electronic states (160 atoms): 91 s on 16 vCPUs (Intel Xeon).", "HSE06-D3(BJ) single point in our DFT code, with a search for lower electronic states (160 atoms): 20 s on one H200.", "ωB97M-V single point in our DFT code, with a search for lower electronic states (160 atoms): 67 s on one H200.", "r²SCAN+rVV10 single point in our DFT code, with a search for lower electronic states (160 atoms): 254 s on 32 vCPUs (AMD EPYC).", "rev-vdW-DF2 single points on 3 structures in our DFT code, with a search for lower electronic states (163 atoms): 241 s on 16 vCPUs (AMD EPYC).", "RPBE single points on 3 structures in our DFT code, with a search for lower electronic states (163 atoms): 161 s on 16 vCPUs (AMD EPYC).", "HSE06-D3(BJ) single points on 3 structures in our DFT code, with a search for lower electronic states (163 atoms): 70 s on one H200.", "ωB97M-V single points on 3 structures in our DFT code, with a search for lower electronic states (163 atoms): 215 s on one H200.", "r²SCAN+rVV10 single points on 3 structures in our DFT code, with a search for lower electronic states (163 atoms): 703 s on 32 vCPUs (AMD EPYC).", "r²SCAN+rVV10 force constants by finite differences in our DFT code, 4 runs (160 to 163 atoms): 458 to 748 s each on 16 vCPUs (AMD EPYC).", "r²SCAN+rVV10 force constants by finite differences in our DFT code (3 atoms): 42 s on 8 vCPUs (AMD EPYC)."]}